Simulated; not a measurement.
{"formula": "Ca3AlN3", "space_group": "P2_1/c", "property": "point defect", "of": {"defect": "Mg on Al's site"}, "method": {"name": "HSE06 supercell at one k-point, with the atoms held where r²SCAN left them after a search in PBEsol, and corrected for its size", "program": "VASP 6.6.1, with our DFT code for the band gap and the permittivities, and pydefect 0.10.1 for the correction"}, "notes": ["Charges from +3 to −1 were calculated, in a supercell of 112 atoms whose images lie 12.2 Å apart. There, at one mean-value k-point, away from Γ, VASP relaxed 16 defect structures with PBEsol, and then, with r²SCAN, the best at each charge that the defect held. A relaxation stops, often at its first step in the second functional, once it is predicted to gain under 4 meV more in the first or 8 meV in the second, and that gain is counted. One that runs out of steps may have up to 50 meV left. The size correction (after Kumagai and Oba) uses a static permittivity of 15 to 22 by axis.", "VASP then ran HSE06 on six of the defect's structures and on the perfect cell, with the atoms held. Those are the states that were stable in r²SCAN or might become so, and the hybrid hasn't tested any other charge. The valence-band top is the perfect cell's highest level, moved by r²SCAN's step from its k-point to the true top, and the gap of 3.6 eV is HSE06's by our DFT code.", "Each charge's spin was chosen at a k-point that splits degenerate levels, and in PBEsol unless another came close there, so a higher one may be the true one. Only the nearest neighbours are listed, so longer bonds may be left out.", "The remaining notes are on the crystal's structure and ground state.", "The gap in r²SCAN is typically 20 to 30% too narrow, by our tests."], "caution": "Some of these results are doubtful; see the notes after them.", "values": {"host_band_gap_eV": 3.64, "stable_charges": null, "transition_levels": [{"charges": "+2/0", "above_valence_band_eV": null, "below_conduction_band_eV": null}, {"charges": "0/-1", "above_valence_band_eV": 0.62, "below_conduction_band_eV": 3.02}]}, "structure": {"cell": {"a": 6.854, "b": 6.099, "c": 9.761, "beta": 93.83}, "sites": [["Ca", "4e", 0.076, 0.1419, 0.1495], ["Ca", "4e", 0.3529, 0.7175, 0.8047], ["Ca", "4e", 0.3729, 0.2069, 0.9238], ["Al", "4e", 0.1601, 0.5904, 0.0601], ["N", "4e", 0.1033, 0.0389, 0.3823], ["N", "4e", 0.2585, 0.6242, 0.5288], ["N", "4e", 0.3397, 0.0685, 0.6762]], "relaxed_in": "r²SCAN", "starting_structure": "a calculated one from the Materials Project"}, "ground_state": {"method": "r²SCAN", "program": "our DFT code", "energy_above_hull_meV_per_atom": 0, "magnetic_order": "none"}, "notes_on_the_results": {"notes": ["The study in r²SCAN has these doubts. At a charge of +3 the last hole lies on the host, is repelled by the defect, and is bound by less than the valence-band top moves from r²SCAN to HSE06, so that charge isn't counted. The closed shell at a charge of +1 came out unstable beside a stable open one, from whose structure it wasn't started. So a lower form or spin of it may have been missed, and its energy and levels aren't settled. Whether a charge more positive than +2 is stable isn't known, since that turns on an energy that this method can't give. The hybrid ran only on its structures, so a level beside a charge of +1 isn't settled here either.", "A charge of +3 isn't counted, since in r²SCAN the last carrier at +3 lies on the host, and is repelled by the defect.", "As the Fermi level rises through the gap, the defect's charge seems to go from +3 to +2, then 0, then −1. (+3/+2) isn't settled, and came out 0.08 eV above the valence-band top and 3.56 eV below the conduction-band bottom. (+2/0) isn't settled, and came out 0.52 eV above the valence-band top and 3.12 eV below the conduction-band bottom. It takes more than one electron at once, but there the charge +1 lies 0.09 eV higher, so near that a negative U isn't shown. (0/−1) lies 0.62 eV above the valence-band top and 3.02 eV below the conduction-band bottom.", "Counting from the valence-band top, the study from r²SCAN's energies, in the same gap, has (+3/+2) at 0.25 eV; (+2/0) at 0.42 eV; (0/−1) at 0.73 eV. Not all of that study's levels are settled.", "At a charge of −1, it has 4 N at 2.04 to 2.10 Å, where Al had 4 N at 1.88 to 1.95 Å. At a charge of 0, with one unpaired electron and 85% of the atoms' spin on two N, it has 4 N at 2.04 Å, where Al had 4 N at 1.88 to 1.95 Å. At a charge of +2, with one unpaired electron and 85% of the atoms' spin on two N, it has 4 N at 1.94 to 2.05 Å, where Al had 4 N at 1.88 to 1.95 Å, and lies 0.3 Å off the site, and one N atom has moved 1.4 Å off its site, and two N have formed a bond of 1.44 Å. At a charge of +3, with two unpaired electrons and 81% of the atoms' spin on two N, it has 4 N at 1.92 to 2.09 Å, where Al had 4 N at 1.88 to 1.95 Å, and lies 0.3 Å off the site, and one N atom has moved 1.4 Å off its site, and two N have formed a bond of 1.36 Å.", "At a charge of +3, HSE06 leaves a force of 2.2 eV/Å, net of any in the perfect cell, on an atom, so that state might gain up to some tenths of an eV by relaxing.", "That near the valence-band top, and at so high a charge, (+3/+2) may not lie in the gap at all, given the error of the correction for the cell's size.", "HSE06 often makes so wide a gap too narrow, by a few tenths of an eV or, in the widest, by over 2 eV, so levels may lie further from one edge or both than is given, and one just inside the true gap may be missed."], "on_the_method": {"known_error": "Only two deep acceptors' levels were checked, which were 0.06 and 0.13 eV deeper than measured."}}, "run_times": {"this_property": ["Our DFT code, r²SCAN single point (28 atoms, 24 k-points): 16 s on 4 vCPUs (AMD EPYC).", "Our DFT code, HSE06 single point with band energies (28 atoms, 18 k-points, bands at 6 k-points): 2.1 min on 16 vCPUs (AMD EPYC).", "Our DFT code, r²SCAN single point with band energies (28 atoms, 48 k-points, bands at 4 k-points): 11 s on 16 vCPUs (AMD EPYC).", "Our DFT code, r²SCAN DFPT Γ-point phonons, permittivity and Born charges with their ground state (28 atoms, 24 k-points, further k-points of its own for the field's response): 81 s on 16 vCPUs (AMD EPYC).", "pydefect, finite-size charge corrections, 29 runs: 2 to 4 s each on 4 vCPUs, summing to 75 s.", "Its runs, timed or not, include those on the perfect crystal, and the semilocal search for the defect's structures."]}}